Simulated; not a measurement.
{"property": "core-level binding energies and their shifts (XPS)", "surface": "bare W(110)", "species": "F (fluorine atom), adsorbed whole. It is bonded to 2 W of the surface.", "structure_from": "r²SCAN+rVV10 in our DFT code relaxed it, after a search with a learned potential. It's the lowest structure found in which the adsorbate stays whole, and its reactions, which may lead lower, weren't searched for. In that functional it lies at -4.99 eV from the clean slab and the free adsorbate.", "series": ["Core levels after adsorption of single atoms on bare W(110), changing the element", "Core levels after adsorption of the radicals CH3, NH2, OH and F on bare W(110), changing the element", "Core levels after adsorption of F on the close-packed faces of bare metals, changing the metal", "Core levels after adsorption of F on the metals, nitrides and oxides that meet in selective deposition, changing the surface"], "slab": "The slab was cut from the bulk crystal, with 4 atomic layers. The lowest 2 are held at the bulk's places. Here its cell has 64 W and F in all, on 1.13 nm², which makes 0.88 of the added species per nm².", "definition": "A binding energy is the energy that takes one electron out of that atom's core shell, with the other electrons relaxed and the nuclei held, as in the main line of an X-ray photoelectron spectrum (XPS). It counts from the Fermi level. For a shift from a gas, the clean face's work function is added. A shift is this line less the other, so that a positive one is a higher binding energy. Its initial-state part is the change in the depth of the shell's Kohn–Sham level without a hole, and its final-state part is the rest, which is negative where the hole is better screened. Satellites, multiplets and vibrations are left out.", "method": "Plane-wave PAW DFT in VASP 6.6.1, in r²SCAN, RPBE and PBEsol, all on that one structure, with a cutoff of 450 eV, real-space projectors, Gaussian smearing of 0.15 eV, a Γ-centred 3×3 mesh, and the Coulomb kernel cut off across the vacuum. The PAW files are W_sv_GW and F. Each energy is the difference of two self-consistent total energies, with and without the hole (ΔSCF). The hole is spherical and has no spin, and the rest of the core is frozen. The runs have no spin. The electron goes to the Fermi level. Our own classical correction, for a charge and its mirror image with the calculated dipole, takes out the repulsion of the hole's periodic images. Charges are Bader's, from critic2, and count the hole's own. They're only a rough guide to a shift, since a hole makes its atom's basin swell, and the border between two atoms of one element moves easily. So a species' gain of Bader electrons overstates what the hole draws from the slab, most of all where its atom is bonded to the surface. A bond here is a distance within about 0.4 Å of the sum of two covalent radii.", "scale": "The calculation gives only differences, so each functional is made to match one measured line of each element, which no shift depends on: F 1s at 694.31 eV in HF gas (as given by Beach, 1985); W 4f7/2 at 31.4 eV from the Fermi level in tungsten (as given by the X-Ray Data Booklet).", "known_errors": "Our lab check was on faces of metals, clean and with atoms or small molecules. r²SCAN missed 19 measured shifts of the substrate's own top atoms by 0.07 eV on average, or 20% of their mean size (RPBE by 0.06 eV and PBEsol by 0.06 eV), and by 0.1 at most, and had the right sign in 15 of the 15 of 0.2 eV or more. It missed 34 binding energies by 0.20 eV on average, or 0.05% (RPBE by 0.26 eV and PBEsol by 0.27 eV), and by 0.7 at most. In a change of those from one species or surface to another it missed by 0.29 eV, or 23% of the changes' mean size. That met our own marks. It had no case like this one, with such a species on this sort of substrate, so these values' errors may be larger. On the molecules by which we chose the PAW files, r²SCAN's shifts differed on average from those of all-electron PySCF, whose whole core relaxes, by 0.03 eV for F (3%; 8 molecules; 0.01 eV in the final-state part alone) and 0.07 eV for W (1%; 4 molecules; 0.03 eV in the final-state part alone). In tests on Al, Cu or Ru, a line moved by 0.02 eV on average and 0.07 at most with the holes twice as far apart, at the same coverage (6 holes, in PBEsol); by 0.01 eV on average and 0.02 at most with a finer k-mesh (6 holes, in PBEsol); by 0.04 eV on average and 0.14 at most with a cutoff of 600 eV and exact projectors (6 holes, in r²SCAN). At the top of a tall species the holes' distance moved one by 0.11 eV. No thicker slab of a metal was tested. No shift of a surface species from a free molecule was checked against measurements, and such a one also has the error of the face's vacuum level. The lines are for this coverage, and include the field of the species in the other cells. In three PBEsol tests outside metals, a quarter of the coverage moved a line by 0.14 to 0.37 eV, or 14 to 27% of the species' change to the vacuum level. A line also depends on its structure: bonds 0.02 Å shorter moved one molecule's Hf 4f by 0.22 eV.", "substrate": {"about": "Its own lines are of a hole in a supercell of 64 atoms of the bulk crystal, at the slab's calculated lattice. The scales' crystals have lattices of their own, so even a pure metal's line can differ a little from the one that sets its scale.", "binding_energy_eV": {"W 4f7/2": {"r²SCAN": 31.39, "RPBE": 31.39, "PBEsol": 31.39}}, "clean_face's_work_function_eV": {"r²SCAN": 4.92, "RPBE": 4.68, "PBEsol": 4.92}, "work_function_with_the_species_in_r²SCAN_eV": 4.94}, "lines": [{"line": "F 1s", "atom": "F1", "which_is": "F, bonded to 2 W of the surface", "atoms_like_it_with_itself": 1, "bond_lengths_ang": {"surface W": [2.13, 2.13]}, "height_over_the_clean_face's_outermost_heavy_atom_ang": 1.7, "binding_energy_eV": {"r²SCAN": 684.23, "RPBE": 684.26, "PBEsol": 684.37}, "shifts": [{"from": "free HF's F bonded to H", "eV": {"r²SCAN": -5.17, "RPBE": -5.37, "PBEsol": -5.03}, "initial-state_part_in_r²SCAN_eV": 0.51, "final-state_part_in_r²SCAN_eV": -5.68}], "in_r²SCAN": {"bader_charge_without_and_with_the_hole_e": [-0.73, -0.07], "species'_gain_of_bader_electrons_with_the_hole": 0.34, "correction_for_the_hole's_images_already_included_eV": 0.0}}, {"line": "W 4f7/2", "atom": "W2", "which_is": "surface W bonded to 10 W, and to F of the species", "atoms_like_it_with_itself": 2, "bond_lengths_ang": {"W": "2.70 to 3.21", "species F": [2.13]}, "height_over_the_clean_face's_outermost_heavy_atom_ang": 0.1, "binding_energy_eV": {"r²SCAN": 31.42, "RPBE": 31.42, "PBEsol": 31.43}, "shifts": [{"from": "the substrate's own line", "eV": {"r²SCAN": 0.03, "RPBE": 0.03, "PBEsol": 0.04}, "initial-state_part_in_r²SCAN_eV": 0.19, "final-state_part_in_r²SCAN_eV": -0.16}], "in_r²SCAN": {"bader_charge_without_and_with_the_hole_e": [0.24, -0.3], "correction_for_the_hole's_images_already_included_eV": 0.0}}], "agreement_of_the_functionals": {"shifts_whose_sign_they_agree_on": 1, "shifts_whose_sign_they_disagree_on": 0, "other_shifts_within_0.1_eV_of_zero_in_one_or_more": 1, "their_mean_span": "0.18 eV, or 7% of the shifts' mean size"}, "clean_face's_top_atoms'_binding_energies_in_r²SCAN_eV": ["W bonded to 10 W, 0.0 Å deep: 31.16", "W bonded to 14 W, 2.2 Å deep: 31.40"], "structure": {"about": "In Å, with z along the outward normal. The atoms with lines are numbered, and the rest of the species and the slab's nearest atoms follow.", "cell_ang": [[10.951, 0.0, 0.0], [-3.65, 10.325, 0.0], [0.0, 0.0, 19.0]], "atoms": ["F1 0.00 0.00 0.00", "W2 1.39 -0.03 -1.61", "W -1.39 0.03 -1.61", "W 4.09 0.00 -1.67", "W 0.45 -1.28 -3.82", "W 2.27 -2.59 -1.68", "W 2.29 1.29 -3.83", "W 0.47 2.64 -1.70", "W 3.19 -1.28 -3.83", "W -0.45 1.28 -3.82", "W -0.47 -2.64 -1.70", "W 3.20 2.59 -1.67"]}, "run_times": ["the ground state of a slab in VASP, in PBEsol and then RPBE and then r²SCAN (65 atoms): 5,179 s on 16 vCPUs (AMD EPYC).", "a core hole of a slab in VASP, in PBEsol and then RPBE and then r²SCAN, 2 runs (65 atoms): 2,926 to 4,506 s each on 16 vCPUs (AMD EPYC, Intel Xeon)."]}